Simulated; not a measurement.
{"formula": "Ba3NbAs3O", "space_group": "Pnma", "property": "Bader charges", "method": {"name": "r²SCAN+rVV10, with Bader's analysis of the density", "program": "our DFT code", "known_error": "In our tests on over 100 crystals, our DFT code's and VASP's mean charges of an element differed by 0.01 e in the median, and by about 0.3 e at most, in perchlorates, where our DFT code's match a calculation with all the electrons."}, "notes": ["A Bader charge is not an oxidation state: in a salt it's usually smaller, and in an alloy it also counts how the atoms share the space.", "Our own script averages the atoms' charges, and gives any maximum of the density on a bond between two like atoms of a non-metal or metalloid to those atoms.", "The remaining notes are on the crystal's structure and ground state.", "The gap in r²SCAN+rVV10 is typically 20 to 30% too narrow, by our tests."], "structure": {"cell": {"a": 6.746, "b": 11.124, "c": 13.497}, "sites": [["Ba", "4c", 0.2232, 0.25, 0.1265], ["Ba", "8d", 0.2438, 0.5461, 0.3683], ["Nb", "4c", 0.1607, 0.25, 0.5454], ["As", "4c", 0.2241, 0.25, 0.3659], ["As", "8d", 0.2361, 0.5553, 0.117], ["O", "4c", 0.3838, 0.25, 0.9463]], "relaxed_in": "r²SCAN+rVV10", "starting_structure": "a calculated one from the Materials Project"}, "values": {"mean_charges_e": {"Ba": 1.4, "Nb": 1.64, "As": -1.52, "O": -1.28}, "mean_basin_volumes_Å3": {"Ba": 29.4, "Nb": 17.0, "As": 43.7, "O": 16.8}}, "ground_state": {"method": "r²SCAN+rVV10", "program": "our DFT code", "energy_above_hull_meV_per_atom": 0, "magnetic_order": "none"}, "run_times": {"this_property": ["Our DFT code, r²SCAN+rVV10 single point with Bader charges (32 atoms, 54 k-points): 50 s on 16 vCPUs (AMD EPYC)."]}}